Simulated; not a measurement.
{"formula": "RbCaCoCl5", "space_group": "C2/c", "property": "relaxed structure and formation energy", "method": {"name": "r²SCAN+U+rVV10 (U = 2.3 eV on Co)", "program": "dft", "known_error": "On oxides and halides with a U in our tests, it missed measured formation enthalpies by 0.03 eV per atom and volumes by 2% on average. Its competing phases and elements may have used any of our builds. Put on one zero, their energies agreed within 0.13 meV per atom in nine of ten, but about one magnetic run in fifty ended in another state."}, "notes": ["A learned potential took the relaxation's first steps, and DFT finished it. No distortion of lower symmetry was looked for, except any that an order of spins or orbitals brings, so the crystal may be unstable against one.", "The hull is built from a list of measured and predicted phases of these elements, in the same method. Most of those were relaxed by a learned potential and then loosely by DFT, which in a few left the potential's cell as it was.", "The energies of the metals with a U, and of O₂, F₂ and Cl₂, each have a shift that is fitted to measured formation enthalpies.", "A label such as Cl1 counts that element's sites, in the structure's order.", "The formation energy is relative to bcc Rb, fcc Ca, Co's fitted energy and Cl₂'s fitted energy.", "Our list of phases has no other structure of this formula, so none was compared.", "In our tests on five chlorides and bromides, the gap in r²SCAN with a U was up to 1.5 eV too narrow.", "r²SCAN+U+rVV10 can choose the wrong magnetic order, or give one to a crystal that really has none."], "caution": "Some of these results are doubtful; see the notes after them.", "structure": {"cell": {"a": 8.847, "b": 11.954, "c": 9.573, "beta": 112.72}, "sites": [["Rb", "4e", 0, 0.3494, 0.25], ["Ca", "4a", 0, 0, 0], ["Co", "4e", 0, 0.685, 0.25], ["Cl", "4e", 0, 0.0866, 0.25], ["Cl", "8f", 0.1154, 0.2089, 0.6195], ["Cl", "8f", 0.1806, 0.4249, 0.9369]], "relaxed_in": "r²SCAN+U+rVV10 (U = 2.3 eV on Co)", "before_relaxation": {"source": "a calculated one from the Alexandria database", "space_group": "C2/c", "cell": {"a": 9.128, "b": 12.11, "c": 9.874, "beta": 113.63}, "sites": [["Rb", "4e", 0, 0.3432, 0.25], ["Ca", "4a", 0, 0, 0], ["Co", "4e", 0, 0.6853, 0.25], ["Cl", "4e", 0, 0.0797, 0.25], ["Cl", "8f", 0.1074, 0.2099, 0.6216], ["Cl", "8f", 0.1809, 0.4264, 0.9222]]}}, "values": {"formation_energy_eV_per_atom": -1.968, "energy_above_hull_meV_per_atom": 41, "band_gap_eV": 3.75, "gap_is_direct": true, "least_direct_gap_eV": 3.75, "density_g_per_cm3": 2.57, "volume_Å3_per_atom": 29.19, "magnetic_order": "ferromagnetic", "kind_of_order_is_decided_in_this_method": false, "net_moment_μB_per_formula_unit": 3.0, "dimensions_of_bonding": 3, "is_polar": false, "nearest_neighbours_Å": {"Co–Cl": 2.28, "Ca–Cl": 2.61, "Rb–Cl": 3.14}, "neighbours": {"Rb": "9 Cl (5 at 3.14 to 3.29 and 4 at 3.69 to 4.01 Å) and 1 Co at 4.01 Å", "Ca": "6 Cl (2 at 2.61, 2 at 2.77 and 2 at 2.80 Å) [CaCl₆ octahedron, angles 84 to 96°]", "Co": "4 Cl (2 at 2.28 and 2 at 2.30 Å) [CoCl₄ tetrahedron, angles 102 to 115°]", "Cl1": "2 Ca at 2.61 Å (133° apart) and 1 Rb at 3.14 Å", "Cl2": "1 Co at 2.28 Å, 1 Ca at 2.77 Å and 2 Rb at 3.22 and 3.69 Å", "Cl3": "1 Co at 2.30 Å, 1 Ca at 2.80 Å and 2 Rb at 3.29 and 4.01 Å"}, "lowest_mixture_of_other_formulas": [{"formula": "RbCaCl3", "space_group": "Pnma", "share_of_atoms": 0.625, "formation_energy_eV_per_atom": -2.578, "structure_is_from": "Alexandria"}, {"formula": "CoCl2", "space_group": "R-3m", "share_of_atoms": 0.375, "formation_energy_eV_per_atom": -1.06, "structure_is_from": "the Materials Project"}], "energy_above_that_mixture_meV_per_atom": 41}, "notes_on_the_results": {"notes": ["The lowest orders that were compared lie within 1 meV per magnetic atom of each other, so in this method the crystal would order only below about 10 K, if at all, unless other pairs of spins couple more strongly.", "Through its 6 Cl, Ca shares corners with 2 Ca (Ca–Cl–Ca 133°) and 4 Co. Through its 4 Cl, Co shares corners with 4 Ca. That count leaves out Rb.", "The magnetic order is undecided, since the lowest states are too close to rank with confidence.", "The gap depends on the order: in r²SCAN+U+rVV10 and on the same k-points, another state, with opposed spins and no net moment, has a gap that is 0.08 eV wider.", "Occupations of the d shells' natural orbitals, out of 1 for each spin, with U = 2.3 eV on Co: Co, majority 1.00 × 5 and minority 0.99 × 2, 0.11, 0.10, 0.09.", "The electrons with a U may settle in several states, and this is the lowest that a search found in this cell.", "The band gap is direct, at a point near k = (0.2, 1, −0.25). Both edges of the gap belong to the minority spin. The conduction bands are as low at the zone-boundary point k = (0, 1, 0), to within 0.01 eV. Here k is in the reciprocal axes of the conventional cell."]}, "run_times": {"relaxation_and_ground_state": ["The learned potential PET-OMat, first guess at the structure, which DFT may not use (16 atoms): 11 s on 4 vCPUs (AMD EPYC).", "r²SCAN+U+rVV10 single point, 13 runs (spin-polarised): from 11 s (16 atoms, 3×3×3 k-mesh) to 69 s (16 atoms, 100 k-points) on 16 vCPUs (Intel Xeon), summing to 5.3 min.", "r²SCAN+U+rVV10 single point, 8 runs (16 atoms, light settings): from 17 s (16 k-points) to 36 s (16 k-points, spin-polarised) on 4 vCPUs (Intel Xeon), summing to 3.5 min.", "r²SCAN+U+rVV10 search for the lowest filling of the orbitals, 2 runs (16 atoms, 9 k-points, spin-polarised, light settings): 47 s to 2.5 min each on 4 vCPUs (Intel Xeon).", "r²SCAN+U+rVV10 relaxation (16 atoms, 3×3×3 k-mesh, spin-polarised, 6 steps): 34 s on 16 vCPUs (Intel Xeon).", "r²SCAN+U+rVV10 single point with band energies, 2 runs (16 atoms, 100 k-points, spin-polarised): 18 s (bands at 17 k-points) and 46 s (bands at 56 k-points) on 16 vCPUs.", "Together these used 2.3 vCPU-hours."]}}